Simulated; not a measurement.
{"material": "A free film of polar orthorhombic (Pca2₁) HfO2 with (101) faces, 8 layers of cations thick, at its crystal's own lattice, with 3 × (H2O taken up) on each face of the cell", "series": ["A free film of polar orthorhombic (Pca2₁) HfO2 with (101) faces, 8 layers of cations thick, at its crystal's own lattice, with both faces ended alike. What changes is the ending.", "A free film of polar orthorhombic (Pca2₁) HfO2 with (101) faces, 8 layers of cations thick, at its crystal's own lattice, with 3 × (H2O taken up) on each face of the cell. What changes is what cancels the polarisation's bound charge.", "A free film of HfO2 with faces that come from the fluorite cube's {110}, 8 layers of cations thick, at its crystal's own lattice, with 3 × (H2O taken up) on each face of the cell. What changes is the phase and its face.", "A free film of polar orthorhombic (Pca2₁) HfO2 with (101) faces, 8 layers of cations thick, at its crystal's own lattice, with n × (H2O taken up) on each face of the cell. What changes is the number n.", "A free film of a compound in the phase polar orthorhombic (Pca2₁) with (101) faces, 8 layers of cations thick, at its crystal's own lattice, with 3 × (H2O taken up) on each face of the cell. What changes is the compound."], "method": "Plane-wave PAW DFT in VASP 6.6.1, with static nuclei and a 600 eV cutoff, on a neutral periodic film of Hf16O38H12 with 14 Å of vacuum and a dipole correction. It was cut from the crystal's r²SCAN+rVV10 structure (indexed on a cell of 5.225, 5.015 and 5.038 Å at 90.0°, 90.0° and 90.0°), with a face of 5.015 × 7.258 Å at 90.0°. Energies are on a 2×1 k-mesh that is shifted off Γ. Levels are on a 2×2 one with Γ, which can miss a band's edge, and so are HSE06's energies, as differences from r²SCAN+rVV10's. One-shot HSE06 is HSE06's energy and levels on r²SCAN+rVV10's orbitals, without self-consistency. There is no vibrational energy, substrate or electrode. The learned potential PET-MAD, with an electrostatic term of ours, relaxed 1882 arrangements of a face on 2 cuts of the crystal, with the inside held, and then 121 whole films. It also relaxed 10 starts made from the forms that like films take at another thickness or strain, in a smaller cell or in a like compound. This film comes from such a start. With steps from PET-MAD, r²SCAN+rVV10 relaxed 8 structures, and this is the lowest that keeps the phase. The others ended -0.08, -0.08, +0.10, +0.26, -0.48, +0.57 and -1.60 eV from it. One that only DFT keeps may have little or no barrier against leaving its phase. No larger cell was searched, and no other phase unless this film or a like one fell into it. Every atom was free, with no symmetry. The other functionals' values are single points on that structure and on its crystal's. By our own marks, a film keeps its phase if at most a twentieth of its middle layers' bonds break, as few are new, and as vectors they lie within 0.35 Å of the crystal's on average. A bond that moves by over 1.2 Å counts as broken.", "known_errors": ["r²SCAN+rVV10's adsorption energies of water, with no vibrations, against 10 heats measured on oxides' powders: 39% off on average (our mark is 25%), and 10 are too large in size; the changes between them are 59% off (mark 50%), and 26 of 33 go the right way. This missed our marks.", "r²SCAN+rVV10's adsorption energies of water and ammonia, with no vibrations, against 6 from thermal desorption off single faces of TiO2 and MgO: 24% off on average (our mark is 25%), and 5 are too large in size; the changes between them are 40% off (mark 50%), and 6 of 6 go the right way. This met our marks.", "r²SCAN+rVV10's surface energies with water, against 7 measured on powders: 62% off on average (our mark is 25%), and 0 are too large in size; the changes between them are 92% off (mark 50%), and 13 of 17 go the right way. This missed our marks.", "The crystals' ionisation energies in HSE06, one-shot or self-consistent, against 9 from photoemission on oxides and GaN: 7% off on average (our mark is 10%), and 3 are too large in size; the changes between them are 71% off (mark 50%), and 24 of 27 go the right way. This missed our marks.", "A search with twice the effort, from another seed, found a lower form, by over 0.02 J/m², in 3 of 34 films with an ending or moved ions that keep their phase. The largest gain was 0.09 J/m², or 8% of their mean surface energy.", "The records give the forms so found, but a film with no such start may have missed as much.", "With hydrogen on the faces, the levels depend on which of several nearly tied arrangements is lowest. In 33 of our first 94 watered films with several forms, those within 0.1 eV of each other differed by over 0.5 eV in the vacuum's step, and by up to 1.9 eV, or 30% of an ionisation energy.", "In PBEsol, Quantum ESPRESSO's energies for each area differ from VASP's by 1.1% on average, in 82 of our bare films.", "On average over the 348 of our bare HfO2 films that had both, one-shot HSE06 differs from self-consistent HSE06 by 0.3% in the energy for each area, +0.05 eV (+0.6%) in the ionisation energy and +0.13 eV (+2.5%) in the gap.", "Another code, our DFT code, with its own PAW files, puts the polar, antipolar and tetragonal crystals' r²SCAN+rVV10 energies over the monoclinic's within 2.1 meV per cation of VASP's, and within 3.5%."], "doubts": ["Some of these results are doubtful; see the notes after them."], "thickness_at_the_crystal's_density_nm": 1.45, "r²SCAN+rVV10_phase": "Of the 81 bonds that its middle has as cut, it has broken 0, and it has made 1 new. As vectors they lie 0.19 Å from the crystal's. The coordination there is 6.5. So it keeps its phase. It is only metastable, as another film that was found lies 1.60 eV a cell (100 meV per cation) lower in r²SCAN+rVV10, at the same lattice. Of the 81 bonds that that one's middle has as cut, it has broken 21, and it has made 9 new. As vectors they lie 0.74 Å from the crystal's. The coordination there is 6.8. So it has left its phase, as it was cut. Of the compound's crystals that we calculated, each turned and strained to fit, the nearest to its middle is polar orthorhombic (Pca2₁), with the atoms a root-mean-square 0.03 Å off, and the next is rhombohedral (R3), at 0.29 Å. So it may be the same phase turned or shifted.", "energies": {"about": "The film's energy over that of its crystal and the gases, for the area of its two faces, so it's their mean. The cell takes up 6 H2O, as free molecules at 0 K.", "excess_energy_J_per_m2": {"r²SCAN+rVV10": 0.1, "r²SCAN": 0.029, "PBEsol": -0.026, "LDA": -0.306, "one-shot HSE06": 0.115}, "the_compound's_usual_phase": "monoclinic (P2₁/c)", "the_film's_energy_over_that_phase's_crystal_and_the_gases_meV_per_cation": {"r²SCAN+rVV10": 73.2, "r²SCAN": 69.9, "PBEsol": 52.5, "LDA": -38.2, "one-shot HSE06": 104.4}, "its_own_crystal's_part_of_that_meV_per_cation": {"r²SCAN+rVV10": 44.8, "r²SCAN": 61.7, "PBEsol": 60.0, "LDA": 48.6, "one-shot HSE06": 71.9}, "coverage": "8.24 × (H2O taken up) per nm²", "energy_of_the_change_from_the_bare_film_eV": {"for": "each (H2O taken up)", "r²SCAN+rVV10": -1.718, "r²SCAN": -1.567, "PBEsol": -1.511, "LDA": -1.902, "one-shot HSE06": -1.376, "methods_agree_on_the_sign": "yes"}}, "r²SCAN+rVV10_stress": {"about": "The film's stress beyond its crystal's, as the mean of its two faces. It's positive where a face would shrink, and x is along the cell's first axis.", "excess_stress_N_per_m": {"xx": -1.18, "yy": -0.41, "xy": -0.67}}, "r²SCAN+rVV10_polarisation": {"the_crystal's_bound_charge_by_formal_charges": "0.91 e on each face of the cell (40 μC/cm²), positive on the bottom", "cations'_mean_shift_against_the_anions_along_x_y_and_the_normal_A": {"in_the_crystal": [0.0, -0.199, -0.207], "in_the_film's_middle": [0.011, -0.177, -0.074]}, "about_that_shift": "The film's is the crystal's, plus the mean change in each middle cation's offset from the centre of the 8 anions that are its nearest in the unstrained crystal.", "that_shift_in_the_middle_along_the_crystal's_as_percent_of_it": 61}, "levels_eV": {"the_top's_vacuum_over_the_bottom's": {"r²SCAN+rVV10": 2.8, "r²SCAN": 2.81, "PBEsol": 2.59, "LDA": 2.6}, "about_the_edges": "Against the vacuum beside each face. The film's own edges are its last filled and first empty levels, wherever in the film they lie. The crystal's edges are those of the bulk, placed by the mean potential at the middle layers' cations, so they leave out surface states and confinement.", "the_film's_own_edges": {"r²SCAN+rVV10": {"top": {"ionisation_energy": 6.78, "electron_affinity": 3.57}, "bottom": {"ionisation_energy": 3.98, "electron_affinity": 0.78}, "gap": 3.2}, "one-shot HSE06": {"top": {"ionisation_energy": 7.61, "electron_affinity": 3.46}, "bottom": {"ionisation_energy": 4.82, "electron_affinity": 0.67}, "gap": 4.15}}, "the_crystal's_edges": {"r²SCAN+rVV10": {"top": {"ionisation_energy": 7.67, "electron_affinity": 2.75}, "bottom": {"ionisation_energy": 4.87, "electron_affinity": -0.04}, "gap": 4.91}, "one-shot HSE06": {"top": {"ionisation_energy": 8.42, "electron_affinity": 2.26}, "bottom": {"ionisation_energy": 5.62, "electron_affinity": -0.53}, "gap": 6.15}}, "change_in_the_crystal's_ionisation_energy_from_the_bare_film_as_the_faces'_mean": {"r²SCAN+rVV10": -0.51, "one-shot HSE06": -0.51, "methods_agree_on_the_sign": "yes"}}, "r²SCAN+rVV10_structure": {"about": "Coordinations are Hoppe's effective ones, with their weighted bond lengths. An anion's charge is Bader's, with its hydrogens'. A face's anions are those down to 1.2 Å under its outer layer of cations.", "space_group_within_0.05_A": "P1", "its_cut_leaves_two_like_faces": false, "the_crystal": {"coordination": 6.8, "bond_A": 2.131, "bader_charge_e": 2.66, "anions": ["4 O on 3 cations at 2.10 Å, -1.32 e", "4 O on 4 cations at 2.17 Å, -1.34 e"]}, "layers_of_cations_from_the_top": {"coordination": [6.3, 6.6, 6.4, 6.6, 6.6, 6.6, 6.7, 6.8], "bond_A": [2.115, 2.123, 2.115, 2.124, 2.119, 2.125, 2.121, 2.129], "bader_charge_e": [2.68, 2.67, 2.66, 2.67, 2.66, 2.66, 2.65, 2.68]}, "spacings_between_them_A": [1.878, 1.831, 1.847, 1.832, 1.831, 1.861, 1.637], "their_changes_from_the_crystal's_percent": [3.6, 1.0, 1.9, 1.0, 1.0, 2.7, -9.7], "each_face's_anions_and_any_foreign_ones_inside": {"top": ["3 O on 3 cations at 2.09 Å, -1.31 e", "2 OH on 1 cation at 2.07 Å, -0.68 e", "2 OH on 2 cations at 2.14 Å, -0.68 e", "1 OH2 on 1 cation at 2.29 Å, +0.01 e"], "bottom": ["2 O on 3 cations at 2.09 Å, -1.32 e", "2 OH on 1 cation at 2.11 Å, -0.70 e", "1 OH on 2 cations at 2.16 Å, -0.69 e", "1 OH on 3 cations at 2.27 Å, -0.69 e", "1 OH2 on 1 cation at 2.18 Å, -0.01 e"]}, "cell_A": [[5.015, 0.0, 0.0], [0.0, 7.258, 0.0], [0.0, 0.0, 31.8]], "fractional_positions": {"H": "0.9282 0.3358 0.7794; 0.4911 0.0410 0.7693; 0.4248 0.6622 0.7659; 0.3151 0.2223 0.7618; 0.1255 0.9343 0.7342; 0.0758 0.5115 0.7238; 0.6141 0.7813 0.2728; 0.8419 0.3340 0.2666; 0.8172 0.9996 0.2459; 0.0613 0.8523 0.2407; 0.4451 0.9812 0.2261; 0.2348 0.5795 0.2206", "O": "0.5013 0.1748 0.7654; 0.5202 0.7678 0.7556; 0.0139 0.3218 0.7525; 0.9461 0.9584 0.7247; 0.0664 0.5953 0.6991; 0.5654 0.4675 0.6988; 0.5080 0.0047 0.6904; 0.0612 0.2288 0.6654; 0.4620 0.7294 0.6430; 0.9457 0.8407 0.6403; 0.5239 0.2565 0.6345; 0.9555 0.4877 0.6068; 0.5407 0.9853 0.5848; 0.0661 0.1030 0.5810; 0.4812 0.5179 0.5794; 0.0639 0.7494 0.5480; 0.4757 0.2504 0.5277; 0.9470 0.3685 0.5231; 0.5373 0.7705 0.5212; 0.9489 0.0103 0.4910; 0.5434 0.5068 0.4683; 0.4696 0.0324 0.4659; 0.0694 0.6272 0.4642; 0.0747 0.2738 0.4341; 0.4782 0.7775 0.4122; 0.9479 0.8839 0.4080; 0.5571 0.2722 0.4077; 0.9924 0.5245 0.3625; 0.4936 0.5421 0.3592; 0.0815 0.1587 0.3555; 0.5514 0.0207 0.3464; 0.1011 0.8218 0.3209; 0.4664 0.3147 0.3003; 0.6148 0.6888 0.2951; 0.9722 0.3171 0.2886; 0.5324 0.9983 0.2528; 0.1561 0.6369 0.2448; 0.0226 0.9883 0.2434", "Hf": "0.7527 0.2186 0.7060; 0.7035 0.7477 0.6989; 0.2764 0.4734 0.6482; 0.2754 0.0072 0.6386; 0.7522 0.7350 0.5904; 0.7408 0.2698 0.5812; 0.2746 0.9934 0.5314; 0.2786 0.5285 0.5240; 0.7471 0.2504 0.4740; 0.7405 0.7894 0.4662; 0.2824 0.5062 0.4171; 0.2805 0.0411 0.4080; 0.7498 0.7720 0.3580; 0.7287 0.2980 0.3500; 0.2408 0.5578 0.3058; 0.2422 0.0758 0.2992"}}, "notes_on_the_results": {"doubts": ["By formal charges, the crystal's polarisation and any moved ions leave over 11 μC/cm² on each face. So its energy and stress include those of the field and the changed polarisation throughout it, and aren't its faces' own.", "Any faces with which it leaves its phase are passed over, so its faces needn't be those that it has at other thicknesses.", "The bare film that its change counts from is only metastable, 0.27 J/m² over one that has left the phase, in r²SCAN+rVV10.", "No barrier towards the lower film was calculated, so this one may only rest on a shoulder on the way there."]}, "run_times": ["a crystal's r²SCAN+rVV10 relaxation in VASP, with steps from PET-MAD, 6 runs (12 atoms): 264 to 519 s each on 8 vCPUs (AMD EPYC).", "a search of the faces with the learned potential PET-MAD, 6 runs (48 to 66 atoms): 256 to 1,051 s each on 16 vCPUs (AMD EPYC, Intel Xeon).", "a film's r²SCAN+rVV10 relaxation in VASP, with steps from PET-MAD, 16 runs (48 to 66 atoms): 404 to 2,234 s each on 16 vCPUs (AMD EPYC, Intel Xeon).", "relaxations with the learned potential PET-MAD, 8 runs (48 to 66 atoms): 58 to 108 s each on 8 vCPUs (AMD EPYC, Intel Xeon).", "a film's single points in VASP, in r²SCAN+rVV10, r²SCAN, PBEsol and the LDA, with Bader's charges by critic2, 2 runs (48 to 66 atoms): 699 to 715 s each on 16 vCPUs (AMD EPYC, Intel Xeon).", "a film's one-shot HSE06 single point in VASP, after one in r²SCAN+rVV10, 2 runs (48 to 66 atoms): 461 to 1,018 s each on 16 vCPUs (Intel Xeon).", "a crystal's single points in VASP, in r²SCAN+rVV10, r²SCAN, PBEsol and the LDA, with Bader's charges by critic2, 2 runs (12 atoms): 183 to 257 s each on 8 vCPUs (AMD EPYC).", "a crystal's one-shot HSE06 single point in VASP, after one in r²SCAN+rVV10, 3 runs (12 atoms): 124 to 227 s each on 8 vCPUs (AMD EPYC).", "a crystal's r²SCAN+rVV10 relaxation in VASP, with steps from PET-MAD, 3 runs (12 to 24 atoms): 415 to 482 s each on 16 vCPUs (AMD EPYC).", "a crystal's single points in VASP, in r²SCAN+rVV10, r²SCAN, PBEsol and the LDA, with Bader's charges by critic2 (12 atoms): 176 s on 16 vCPUs (AMD EPYC).", "a film's HSE06 single point in VASP, after one in r²SCAN+rVV10 (48 atoms): 3,034 s on 32 vCPUs (Intel Xeon).", "a crystal's HSE06 single point in VASP, after one in r²SCAN+rVV10 (12 atoms): 751 s on 32 vCPUs (AMD EPYC).", "a molecule's r²SCAN+rVV10 relaxation in VASP, and its single points in the other functionals (3 atoms): 457 s on 16 vCPUs (AMD EPYC)."]}